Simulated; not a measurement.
{"property": "capture of carriers at a defect's level", "host": "zircon, ZrSiO₄", "formula": "ZrSiO4", "space_group": "I4_1/amd", "defect": "F on a site of O", "symbol": "F_O", "level": "(0/-1)", "method": "Every value is calculated by DFT, and not measured, in our plane-wave PAW DFT code. Each is under its method's name: the screened hybrid HSE06; DD-r²SCAN, which is r²SCAN with a share of 1/ε∞ = 0.257 of unscreened exact exchange; the middle-range hybrid HISS; or plain r²SCAN, whose gap is too narrow. The cell has 180 sites, on r²SCAN's lattice, with one mean-value k-point and smooth cutoffs centred on 510 eV (HSE06 and HISS) and 570 eV (DD-r²SCAN and r²SCAN). Each charge's start came from a search of many sites, shapes and spins in r²SCAN and HSE06, on an earlier build. HSE06 relaxed those starts. To find two states that a downhill path joins, one charge's structure is then given the other charge and relaxed. Each method relaxed both states at those spins, and followed each along the line through the minima, with closed shells kept unpolarised. Lower electronic states were searched for at both minima's structures, and not at the other points. The points take a looser SCF tolerance than the default, which moved a test's energy by under 0.2 meV. Where the carrier leaves its orbital on the defect, the difference of the two curves is extended as a straight line. Levels have Kumagai and Oba's correction (Phys. Rev. B 89, 195205), and count from that method's own band edges. The ions beyond the cell are added, as a second vibration that a point charge displaces, to the relaxation energies, Huang–Rhys factors, light, barriers and cross-sections. Cross-sections follow Alkauskas, Yan and Van de Walle (Phys. Rev. B 90, 075202), on each method's anharmonic curves. All take HSE06's electron–phonon coupling with the bands within 26 meV of the edge, uncorrected for the cell's charge, and a point charge's Sommerfeld factor at HSE06's harmonic mean mass. That analysis is by our own code. There is no spin–orbit coupling, dispersion term, vibrational entropy or narrowing of the gap by vibrations.", "lab_check": {"result": "This kind missed most of the marks that were set before it was compared with measurements. Only its levels passed. The figures are HSE06's, mostly for Si, Ge and GaN, and no gate oxide or silicon nitride was checked.", "levels": "Passed in HSE06 and DD-r²SCAN, and missed in the other two. 55 of 57 were found, and missed by 0.13 eV on average (10% of the gap), and by up to 0.67. DD-r²SCAN's missed by 0.13, HISS's by 0.18 and r²SCAN's by 0.28. Differences within a host missed by 0.14 eV, which is 90% of their mean size, though those over 0.2 eV had the right sign in 93% of pairs. The only three in oxides (Ga₂O₃ and ZnO) were all about 0.4 eV too shallow (34 to 71% of their depth). HSE06's gaps of GaN and AlN are 8% too narrow, and the other hybrids' 5 to 16% too wide. Oxides' gaps may be further off.", "relaxation_energies": "Missed. 20 were too large by 0.17 eV on average (53% of the measured mean), as an offset and not a factor, and the other hybrids' were larger still. In GaN about 0.07 eV of that comes from how the measured ones are defined. Changes within a host were good to 28%, and those over 0.1 eV had the right sign in 96% of pairs. Ten phonon energies were 37% too low, largely as they leave out the ions beyond the cell.", "light": "Missed. All 16 energies were too low, by 0.45 eV on average (17%; DD-r²SCAN's missed by 12% and HISS's by 11%) and by up to 1.3 in ZnO, though changes over 0.2 eV within a host all had the right sign. Ten widths in GaN were within 11% on average, but their order was unreliable.", "cross_sections": "Missed badly. 30 of 44 got a value. The 16 that release under three times their relaxation energy were off by a median factor of 10, and by up to 10⁵. The other 14 were off by a median factor of about 6,000, and by up to 10¹⁰ or more, nearly all too low, as were all 7 at attractive centres.", "barriers": "Missed. The cross-sections' own had a value for only 11, which missed by 0.02 eV on average, or as much as their size. Of the 16 classical barriers on the curves, 8 were under 0.1 eV, and the rest were 0.12 to 2.3 eV. So a high barrier or a small cross-section here doesn't show that the real capture is slow."}, "known_error": "A random sample, of 69 levels of 25 defects, was repeated in HSE06 in a cell about twice as large, at one k-point. In gaps over 2 eV the levels moved by 0.3% of the gap on average, the relaxation energies by 1.5% of their mean and the barriers by 5% of theirs. In narrower gaps those were 1.3%, 7% and 27%, the last mostly in a few cases. Cross-sections typically moved under twofold, but at worst by over 10⁵ (in Ge). By the later, fuller set of those repeats, about one in nine distances between the minima, and one in seven Huang–Rhys factors, moved by 10% or more. Searching 26 crossings in all coordinates changed their barriers by about 20% of their mean, and lowered 5 by over 0.1 eV. In a small cell, VASP's HSE06 repeated 172 sums of the two relaxation energies to 0.3% of their mean in the wider gaps, and to 0.5% in the narrower. In one more it ended in another electronic state, and was 55% higher. A barrier that rests on an extended curve is rough. Searching 61 defects again, with three times the random moves, found a lower state at 7 of their 183 stable charges (4%).", "definitions": "Q is the mass-weighted distance along the straight line from the higher charge's minimum (x = 0) to the lower's (x = 1). A charge's relaxation energy is its energy at the other's structure above its own minimum. Its phonon energy is from the cell's curvature along Q about that minimum, and its Huang–Rhys factor counts the phonons in its relaxation. A barrier on the curves is the least classical energy at which the two states meet, with the carrier at its band's edge. Tunnelling or a crossing off the line can make a real activation energy far lower, and a repulsive centre's field adds to it. Marcus's is (released − λ)²/4λ, for the mean relaxation energy λ, where the two are within twofold. A capture is inverted if it releases more than the final charge's relaxation energy. Light's energies are vertical ones, between the level and that band's edge. They're given where they lie in the gap and both charges keep the carrier on the defect, and don't show that it glows. A width is at half height, for a Gaussian. It takes one vibration along the line for all those in the cell, and so is narrower than they would give wherever soft and stiff ones both take part. A cross-section is for direct capture by many phonons alone, into one final structure, and is the coefficient over √(3kT/m), with the density-of-states mass. It leaves out capture through excited or hydrogen-like states, other vibrations, Auger capture and light, so a real one can be far larger. The carrier is taken to be in its band, though many oxides trap holes by themselves. A host's atom between the sites, with an empty site beside it, has sometimes just swung aside by about 1 Å, with its bonds whole. A small v is a vacancy.", "notes_with_values_in_HSE06_unless_they_name_another_method": ["Some of these results are doubtful; see the notes after them."], "band_gap_eV": {"HSE06": 6.46, "DD-r²SCAN": 7.68, "HISS": 7.42, "r²SCAN": 5.24}, "level_above_valence_band_eV": {"HSE06": 4.64, "DD-r²SCAN": 5.53, "HISS": 5.46, "r²SCAN": 3.9}, "distance_between_the_minima_u½Å": {"HSE06": 2.24, "DD-r²SCAN": 2.26, "HISS": 2.27, "r²SCAN": 2.27}, "longest_move_of_an_atom_Å": {"HSE06": 0.18, "DD-r²SCAN": 0.19, "HISS": 0.19, "r²SCAN": 0.19}, "part_of_each_relaxation_energy_from_ions_beyond_the_cell_eV": 0.29, "states": [{"charge": 0, "net_spin_μB": 1, "structure_in_HSE06": "One F lies on a 3-fold site of O, with 2 Zr at 2.10 to 2.25 Å, 2 O at 2.41 to 2.49 Å and 1 Si at 2.58 Å.", "relaxation_energy_eV": {"HSE06": 1.79, "DD-r²SCAN": 1.92, "HISS": 1.98, "r²SCAN": 1.71}, "phonon_energy_meV": {"HSE06": 46, "DD-r²SCAN": 47, "HISS": 48, "r²SCAN": 43}, "Huang_Rhys_factor": {"HSE06": 36.0, "DD-r²SCAN": 37.0, "HISS": 38.0, "r²SCAN": 36.0}}, {"charge": -1, "net_spin_μB": 0, "structure_in_HSE06": "One Si lies between the sites, with 3 O at 1.64 to 1.66 Å and 1 Si at 2.32 Å. One F lies on a 3-fold site of O, with 2 Zr at 2.07 to 2.23 Å and 2 O at 2.40 to 2.50 Å. A 4-fold site of Si is empty, 1.06 Å from the Si and 1.76 Å from the F. Those two atoms are 2.78 Å apart.", "relaxation_energy_eV": {"HSE06": 1.7, "DD-r²SCAN": 1.81, "HISS": 1.92, "r²SCAN": 1.51}, "phonon_energy_meV": {"HSE06": 59, "DD-r²SCAN": 61, "HISS": 62, "r²SCAN": 57}, "Huang_Rhys_factor": {"HSE06": 27.0, "DD-r²SCAN": 28.0, "HISS": 29.0, "r²SCAN": 24.0}}], "electron_capture": {"reaction": "F_O(0) + e⁻ → F_O(-1)", "centre": "neutral", "energy_released_eV": {"HSE06": 1.82, "DD-r²SCAN": 2.15, "HISS": 1.96, "r²SCAN": 1.33}, "barrier_on_the_curves_eV": {"HSE06": 0.0, "DD-r²SCAN": 0.03, "HISS": 0.0, "r²SCAN": 0.01}, "Marcus's_barrier_eV": {"HSE06": 0.0, "DD-r²SCAN": 0.01, "HISS": 0.0, "r²SCAN": 0.01}, "emitted_light_eV": {"HSE06": 0.12, "DD-r²SCAN": 0.34}, "absorbed_light_that_frees_the_carrier_eV": {"HSE06": 3.61, "DD-r²SCAN": 4.07, "HISS": 3.94, "r²SCAN": 3.05}, "doubts_on_the_cross_section": "A value over 9.9e-15 cm² passes what s-wave scattering allows at 300 K, so it only shows that the capture is very fast.", "direct_multiphonon_cross_section_at_300_K_cm²": {"HSE06": 2.1e-14, "DD-r²SCAN": 1.3e-14, "HISS": 2.1e-14, "r²SCAN": 1.8e-14}, "its_range_among_the_hybrids_in_decades": 0.2, "in_HSE06": {"coupling_eV_per_u½Å": 0.03, "coupling_taken_at": "F_O(-1)", "Sommerfeld_factor_at_300_K": 1.0, "coefficient_at_300_K_cm³_per_s": 1.2e-07, "cross_section_cm²": {"150 K": 3.1e-14, "450 K": 1.6e-14}, "its_activation_energy_near_300_K_eV": -0.02}}, "hole_capture": {"reaction": "F_O(-1) + h⁺ → F_O(0)", "centre": "attractive", "energy_released_eV": {"HSE06": 4.64, "DD-r²SCAN": 5.53, "HISS": 5.46, "r²SCAN": 3.9}, "barrier_on_the_curves_eV": {"DD-r²SCAN": "over 2.5"}, "Marcus's_barrier_eV": {"HSE06": 1.21, "DD-r²SCAN": 1.8, "HISS": 1.57, "r²SCAN": 0.81}, "emitted_light_eV": {"HSE06": 2.85, "DD-r²SCAN": 3.61, "HISS": 3.47, "r²SCAN": 2.19}, "its_width_at_0_K_eV": {"HSE06": 0.75, "DD-r²SCAN": 0.79, "HISS": 0.8, "r²SCAN": 0.73}, "absorbed_light_that_frees_the_carrier_eV": {"HSE06": 6.34, "DD-r²SCAN": 7.34, "HISS": 7.38}, "doubts_on_the_cross_section": "The coupling along the line is very weak, as it is where symmetry forbids it, so other vibrations, or a band just past the edge, may carry the capture. An attractive centre often captures much faster through its hydrogen-like states.", "direct_multiphonon_cross_section_at_300_K_cm²": {"HSE06": "under 1e-24", "DD-r²SCAN": "under 1e-24", "HISS": "under 1e-24", "r²SCAN": 2.2e-23}, "in_HSE06": {"coupling_eV_per_u½Å": 0.0009, "coupling_taken_at": "F_O(0)", "Sommerfeld_factor_at_300_K": 20.0}}, "agreement_between_methods": {"the_level_lies": {"in the gap's upper half": "HSE06, DD-r²SCAN, HISS and r²SCAN"}, "the_lower_barrier_on_the_curves_is": {"the electron's": "HSE06, DD-r²SCAN, HISS and r²SCAN"}, "the_electron's_capture_is": {"inverted": "HSE06, DD-r²SCAN and HISS", "not inverted": "r²SCAN"}, "the_hole's_capture_is": {"inverted": "HSE06, DD-r²SCAN, HISS and r²SCAN"}, "range_of_λ_among_the_hybrids_as_percent_of_its_mean": 11}, "atoms_in_HSE06": {"orbital_that_takes_the_carrier": "By Löwdin's projections at x = 0.5 and one k-point, which can make like atoms differ, it has 36% on Si1 (mostly p), 13% on Si2 (mostly p), 6% on O4 (mostly p), 6% on O5 (mostly p) and 6% on O6 (mostly p), and 5% on the half of the atoms that is furthest from the defect.", "bonds_and_near_distances_that_change_most_Å_from_0_to_-1": ["Si1–Si2 2.674 → 2.317", "Si2–O7 1.655 → 1.763", "O6–Zr6 2.186 → 2.079", "O3–Zr5 2.292 → 2.359", "O5–Zr4 2.117 → 2.058", "Zr3–O4 2.119 → 2.061"], "columns": "atom | place at x = 0, in Å from the defect's middle | move to x = 1, in Å | moments at x = 0 and 1, in μB | Bader charges likewise", "nearest_atoms": ["F1 | 0.00 0.00 0.00 | 0.00 -0.03 -0.02 | 0.00 0.00 | -0.79 -0.78", "Zr1 | 0.00 -2.07 -0.35 | 0.00 0.00 -0.01 | 0.00 0.00 | 2.83 2.82", "Zr2 | 0.00 1.28 -1.85 | 0.00 0.01 0.02 | 0.02 0.00 | 2.84 2.83", "O1 | 0.00 -0.82 -2.27 | -0.01 0.00 -0.01 | 0.00 0.00 | -1.53 -1.53", "O2 | 0.00 2.48 -0.03 | 0.00 -0.01 0.00 | 0.06 0.00 | -1.54 -1.53", "Si1 | 0.00 2.08 1.53 | 0.00 0.17 0.06 | 0.38 0.00 | 2.60 1.93", "O3 | 0.00 9.11 6.07 | 0.00 -0.01 0.00 | 0.00 0.00 | -1.53 -1.53", "O4 | 1.24 4.66 1.56 | 0.03 0.16 -0.03 | 0.07 0.00 | -1.53 -1.50", "O5 | -1.23 4.66 1.57 | -0.03 0.16 -0.03 | 0.07 0.00 | -1.53 -1.50", "O6 | 0.00 3.38 3.84 | 0.00 -0.01 0.12 | 0.07 0.00 | -1.53 -1.48", "Si2 | 0.00 4.51 2.64 | 0.00 -0.16 -0.08 | 0.12 0.00 | 3.23 3.14", "Zr3 | 3.32 4.60 1.16 | -0.03 0.02 0.00 | 0.01 0.00 | 2.81 2.79", "Zr4 | -3.31 4.60 1.16 | 0.03 0.02 -0.01 | 0.01 0.00 | 2.81 2.79", "Zr5 | 0.00 7.87 4.14 | 0.00 -0.09 -0.03 | 0.00 0.00 | 2.81 2.80", "O7 | 0.00 5.77 3.72 | 0.00 -0.07 -0.02 | 0.00 0.00 | -1.52 -1.47", "Zr6 | 0.00 4.59 5.66 | 0.00 -0.01 -0.01 | 0.02 0.00 | 2.81 2.79"], "about_those_places": "The cell is periodic, and some of these atoms lie nearer to each other, or to the defect's middle, by their images in the next cell than by these places."}, "curves_in_HSE06": {"columns": "x | Q in u½Å | the cell's energy in eV above its own minimum, of F_O(0) | of F_O(-1). Brackets mark a point that the curve leaves out, as one charge's electrons are changing their state there or before it, and a dash one that wasn't obtained.", "points": ["-1.69 | -3.78 | 2.557 | –", "-1.17 | -2.61 | 1.356 | (3.437)", "-0.72 | -1.62 | 0.569 | (2.743)", "-0.32 | -0.72 | 0.123 | 2.051", "0.00 | 0.00 | 0.000 | 1.403", "0.25 | 0.56 | 0.082 | 0.894", "0.50 | 1.12 | 0.344 | 0.442", "0.75 | 1.68 | 0.809 | 0.121", "1.00 | 2.24 | 1.497 | 0.000", "1.27 | 2.85 | 2.534 | 0.171", "1.51 | 3.37 | 3.665 | 0.622", "1.74 | 3.90 | 5.075 | 1.421", "1.98 | 4.43 | 6.770 | 2.624"]}, "host_crystal": {"primitive_cell_Å": ["3.3114 3.3114 2.9940", "-3.3114 -3.3114 2.9940", "3.3114 -3.3114 -2.9940"], "supercell_matrix": [[-3, -2, -2], [2, 0, -1], [0, -1, 2]], "nearest_image_Å": 13.8, "means_over_directions_in_r²SCAN": {"optical_permittivity": 3.89, "static_permittivity": 12.4, "mean_longitudinal_optical_phonon_meV": 97}, "masses_of_one_band_and_valley_in_HSE06": {"electron": {"density_of_states": 4.3, "harmonic_mean": 3.1}, "hole": {"density_of_states": 3.8, "harmonic_mean": 2.2}}}, "notes_on_the_results": {"notes_with_values_in_HSE06_unless_they_name_another_method": ["This F_O(0) lies 0.43 eV above the lowest that was found at that charge, and so is metastable. The level between the two charges' lowest states is at 5.07 eV from the valence band's edge.", "F_O(0) is never the lowest charge (a negative U), by at least 0.36 eV: +1 and -1 are equal at 5.43 eV from the valence band's edge."]}, "run_times": ["HSE06 relaxation and search for lower electronic states in our DFT code, 4 runs (180 atoms): 30 to 65 s each on one H100.", "HSE06 in our DFT code: both charges' relaxations, the points of both curves, and the searches for lower electronic states (180 atoms): 196 s on one H100.", "HSE06 relaxation of the perfect supercell, and band edges in the primitive cell, in our DFT code (180 atoms): 14 s on one H100.", "HSE06 electron–phonon couplings with the band edges in our DFT code (180 atoms): 212 s on one H100.", "DD-r²SCAN in our DFT code: both charges' relaxations, the points of both curves, and the searches for lower electronic states (180 atoms): 334 s on one H100.", "DD-r²SCAN relaxation of the perfect supercell, and band edges in the primitive cell, in our DFT code (180 atoms): 18 s on one H100.", "HISS in our DFT code: both charges' relaxations, the points of both curves, and the searches for lower electronic states (180 atoms): 289 s on one H100.", "HISS relaxation of the perfect supercell, and band edges in the primitive cell, in our DFT code (180 atoms): 27 s on one H100.", "r²SCAN in our DFT code: both charges' relaxations, the points of both curves, and the searches for lower electronic states (180 atoms): 1,195 s on 32 vCPUs (AMD EPYC 9755).", "r²SCAN relaxation of the perfect supercell, and band edges in the primitive cell, in our DFT code (180 atoms): 30 s on 32 vCPUs (AMD EPYC 9755)."]}